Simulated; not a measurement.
{"series": "Reductive elimination of H–hmds from MH(hmds), in the gas", "what_changes": "the central atom, M", "about": "These values are gathered from the members' own records, and the series may have further members that aren't given here. A pair of members is compared in the methods that have both. The methods disagree on it if two put it in opposite orders, each by more than any stated margin, and it's otherwise too close to tell if one is within that margin. Signs are counted likewise. A percentage is null where the mean size is within the margin. Agreement between methods doesn't show that they're right.", "quantities": [{"quantity": "the reaction's enthalpy at 298 K, in kJ/mol", "methods_and_checks": ["Single points, in Gaussian bases, on PBE0-D3(BJ) structures, with shared vibrational and spin–orbit terms. CCSD(T) is in a triple-zeta basis, with MP2's correction to quadruple zeta. A member may never have been made. The check that follows covers only the members that are marked as within it. On 16 measured enthalpies of reductive elimination (of H2, CH4, SiH4 or a halogen, mostly from groups 13 and 14), ωB97M-V is off by a mean of 11 kJ/mol (3.7%), and passes the marks that were set beforehand."], "members": [{"member": "ZnH(hmds)", "note": "In ωB97M-V, the saddle is a mixture of spins (⟨S²⟩ is 0.21, against 0.00 for a pure singlet), and its energy isn't corrected for that.", "ωB97M-V": 28.1, "PBE0-D3(BJ)": 28.8, "r²SCAN-D4": 50.1, "ωB97M(2)": 38.0, "CCSD(T)": 50.8}, {"member": "SeH(hmds)", "ωB97M-V": 102.9, "PBE0-D3(BJ)": 115.2, "r²SCAN-D4": 113.1, "ωB97M(2)": 113.9, "CCSD(T)": 107.0}, {"member": "TeH(hmds)", "note": "Te has a degenerate ground state, whose spin–orbit lowering (about 27 kJ/mol to first order) is treated only roughly, and may be missed in part or wholly. Every method shares that error.", "ωB97M-V": 41.3, "PBE0-D3(BJ)": 53.1, "r²SCAN-D4": 44.9, "ωB97M(2)": 52.6, "CCSD(T)": 48.7}], "agreement": {"margin": 4.0, "all methods": {"on_each_member's_sign": {"agree": 3, "disagree": 0}, "on_each_pair's_order": {"agree": 2, "disagree": 1}}, "PBE0-D3(BJ) against ωB97M-V": {"on_each_member's_sign": {"agree": 3, "disagree": 0}, "on_each_pair's_order": {"agree": 3, "disagree": 0}, "mean_difference": 8.27, "mean_absolute_difference_as_percent_of_the_mean_size": 14.4, "mean_absolute_difference_in_changes_between_members_as_percent_of_their_mean_size": 15.5}, "r²SCAN-D4 against ωB97M-V": {"on_each_member's_sign": {"agree": 3, "disagree": 0}, "on_each_pair's_order": {"agree": 2, "disagree": 1}, "mean_difference": 11.9, "mean_absolute_difference_as_percent_of_the_mean_size": 20.8, "mean_absolute_difference_in_changes_between_members_as_percent_of_their_mean_size": 24.6}, "ωB97M(2) against ωB97M-V": {"on_each_member's_sign": {"agree": 3, "disagree": 0}, "on_each_pair's_order": {"agree": 3, "disagree": 0}, "mean_difference": 10.7, "mean_absolute_difference_as_percent_of_the_mean_size": 18.7, "mean_absolute_difference_in_changes_between_members_as_percent_of_their_mean_size": 1.9}, "CCSD(T) against ωB97M-V": {"on_each_member's_sign": {"agree": 3, "disagree": 0}, "on_each_pair's_order": {"agree": 2, "disagree": 0, "too_close_to_tell": 1}, "mean_difference": 11.4, "mean_absolute_difference_as_percent_of_the_mean_size": 19.8, "mean_absolute_difference_in_changes_between_members_as_percent_of_their_mean_size": 24.9}}}, {"quantity": "the saddle point's enthalpy over the separate reactants at 298 K, in kJ/mol", "methods_and_checks": ["Single points, in Gaussian bases, on PBE0-D3(BJ) structures, with shared vibrational and spin–orbit terms. CCSD(T) is in a triple-zeta basis, with MP2's correction to quadruple zeta. A member may never have been made. The check that follows covers only the members that are marked as within it. A check on 9 measured activation energies (of β-hydride elimination from alkyls of B, Al and Ga, and of the decay of SiH4, Si2H6 and GeH4) missed its marks, as only 5 gave a saddle in PBE0. With ωB97M-V added for such saddles, 9 of the same cases give one, and ωB97M-V is off by a mean of 10 kJ/mol (6.3%), and most on Si2H6, whose saddle lies under its products. Its changes between like molecules are 83% off, and too few are clear for a verdict."], "members": [{"member": "ZnH(hmds)", "note": "In ωB97M-V, the saddle is a mixture of spins (⟨S²⟩ is 0.21, against 0.00 for a pure singlet), and its energy isn't corrected for that.", "ωB97M-V": 296.5, "PBE0-D3(BJ)": 276.0, "r²SCAN-D4": 268.1, "ωB97M(2)": 296.7, "CCSD(T)": 277.0}, {"member": "SeH(hmds)", "note": "The saddle is a singlet, and leads to products of that spin or to their complex. Reaching the triplet product needs a change of spin, and a saddle in that spin may lie lower.", "ωB97M-V": 143.7, "PBE0-D3(BJ)": 135.7, "r²SCAN-D4": 129.7, "ωB97M(2)": 139.8, "CCSD(T)": 135.8}, {"member": "TeH(hmds)", "note": "The saddle is a singlet, and leads to products of that spin or to their complex. Reaching the triplet product needs a change of spin, and a saddle in that spin may lie lower. Te has a degenerate ground state, whose spin–orbit lowering (about 27 kJ/mol to first order) is treated only roughly, and may be missed in part or wholly. Every method shares that error.", "ωB97M-V": 146.2, "PBE0-D3(BJ)": 135.5, "r²SCAN-D4": 128.5, "ωB97M(2)": 139.5, "CCSD(T)": 135.0}], "agreement": {"margin": 4.0, "all methods": {"on_each_member's_sign": {"agree": 3, "disagree": 0}, "on_each_pair's_order": {"agree": 2, "disagree": 0, "too_close_to_tell": 1}}, "PBE0-D3(BJ) against ωB97M-V": {"on_each_member's_sign": {"agree": 3, "disagree": 0}, "on_each_pair's_order": {"agree": 2, "disagree": 0, "too_close_to_tell": 1}, "mean_difference": -13.1, "mean_absolute_difference_as_percent_of_the_mean_size": 6.7, "mean_absolute_difference_in_changes_between_members_as_percent_of_their_mean_size": 8.2}, "r²SCAN-D4 against ωB97M-V": {"on_each_member's_sign": {"agree": 3, "disagree": 0}, "on_each_pair's_order": {"agree": 2, "disagree": 0, "too_close_to_tell": 1}, "mean_difference": -20.0, "mean_absolute_difference_as_percent_of_the_mean_size": 10.2, "mean_absolute_difference_in_changes_between_members_as_percent_of_their_mean_size": 9.4}, "ωB97M(2) against ωB97M-V": {"on_each_member's_sign": {"agree": 3, "disagree": 0}, "on_each_pair's_order": {"agree": 2, "disagree": 0, "too_close_to_tell": 1}, "mean_difference": -3.47, "mean_absolute_difference_as_percent_of_the_mean_size": 1.8, "mean_absolute_difference_in_changes_between_members_as_percent_of_their_mean_size": 4.5}, "CCSD(T) against ωB97M-V": {"on_each_member's_sign": {"agree": 3, "disagree": 0}, "on_each_pair's_order": {"agree": 2, "disagree": 0, "too_close_to_tell": 1}, "mean_difference": -12.9, "mean_absolute_difference_as_percent_of_the_mean_size": 6.6, "mean_absolute_difference_in_changes_between_members_as_percent_of_their_mean_size": 7.6}}}]}